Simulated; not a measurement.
{"formula": "YCrS3", "space_group": "Pnma", "property": "relaxed structure and formation energy", "method": {"name": "r²SCAN", "program": "dft", "known_error": "On compounds other than oxides and halides in our tests, it missed measured formation enthalpies by 0.06 eV per atom and volumes by 1.6% on average. Its competing phases and elements may have used any of our builds. Put on one zero, their energies agreed within 0.13 meV per atom in nine of ten, but about one magnetic run in fifty ended in another state."}, "notes": ["A learned potential took the relaxation's first steps, and DFT finished it. No distortion of lower symmetry was looked for, except any that an order of spins or orbitals brings, so the crystal may be unstable against one.", "The hull is built from a list of measured and predicted phases of these elements, in the same method. Most of those were relaxed by a learned potential and then loosely by DFT, which in a few left the potential's cell as it was.", "In our tests the cohesive energies of 22 transition metals missed by 0.4 eV per atom on average, and a compound carries its elements' errors in proportion.", "A label such as S1 counts that element's sites, in the structure's order.", "r²SCAN can choose the wrong magnetic order, or give one to a crystal that really has none."], "caution": "Some of these results are doubtful; see the notes after them.", "values": {"formation_energy_eV_per_atom": -1.707, "energy_above_hull_meV_per_atom": 19, "cohesive_energy_eV_per_atom": 5.0, "band_gap_eV": 0.87, "gap_is_direct": true, "least_direct_gap_eV": 0.87, "density_g_per_cm3": 4.13, "volume_Å3_per_atom": 19.07, "magnetic_order": "ferromagnetic", "kind_of_order_is_decided_in_this_method": false, "net_moment_μB_per_formula_unit": 3.0, "dimensions_of_bonding": 3, "is_polar": false, "nearest_neighbours_Å": {"Cr–S": 2.41, "Y–S": 2.69}, "neighbours": {"Y": "8 S at 2.69 to 3.16 Å [1 more S at 3.75 Å]", "Cr": "6 S (2 at 2.41, 2 at 2.43 and 2 at 2.45 Å) [CrS₆ octahedron]", "S1": "2 Cr at 2.41 Å (140° apart) and 2 Y at 2.69 and 2.72 Å", "S2": "2 Cr at 2.43 and 2.45 Å (141° apart) and 3 Y (1 at 2.76, 1 at 2.85 and 1 at 3.16 Å)"}, "shortest_distances_of_other_pairs_Å": {"Y–Cr": 3.53}, "lowest_mixture_of_other_formulas": [{"formula": "Cr2S3", "space_group": "R-3", "share_of_atoms": 0.5, "formation_energy_eV_per_atom": -1.044, "structure_is_from": "the Materials Project"}, {"formula": "Y2S3", "space_group": "Ia-3", "share_of_atoms": 0.5, "formation_energy_eV_per_atom": -2.408, "structure_is_by_analogy": true}], "energy_above_that_mixture_meV_per_atom": 19}, "structure": {"cell": {"a": 6.785, "b": 9.063, "c": 6.201}, "sites": [["Y", "4c", 0.1023, 0.25, 0.4594], ["Cr", "4a", 0, 0, 0], ["S", "4c", 0.4679, 0.25, 0.6268], ["S", "8d", 0.1876, 0.5582, 0.6778]], "relaxed_in": "r²SCAN", "before_relaxation": {"source": "a calculated one from the Alexandria database", "space_group": "Pnma", "cell": {"a": 6.798, "b": 9.047, "c": 6.192}, "sites": [["Y", "4c", 0.1051, 0.25, 0.4568], ["Cr", "4a", 0, 0, 0], ["S", "4c", 0.4704, 0.25, 0.6271], ["S", "8d", 0.1869, 0.5571, 0.6762]]}}, "notes_on_the_results": {"notes": ["Through its 8 S, Y shares faces with 2 Cr, edges with 4 Y and 4 Cr, and corners with 6 Y and 2 Cr. Through its 6 S, Cr shares faces with 2 Y, edges with 4 Y, and corners with 2 Y and 6 Cr (Cr–S–Cr 140 to 141°).", "The formation energy is relative to hcp Y (ferromagnetic in r²SCAN, unlike the real metal; the moments lower that metal by about 40 meV per Y atom), antiferromagnetic bcc Cr and orthorhombic S₈.", "The Y₂S₃ in the mixture lies 9 meV per atom below a measured form, which is in space group P2_1/m (COD 4030479).", "Another structure of this formula, one built by analogy with a form of SmCrS₃, in space group Pnma too but with its atoms arranged differently, lies 15 meV per atom above the crystal.", "The magnetic order is undecided, since the lowest states are too close to rank with confidence.", "The gap depends on the order: in r²SCAN and on the same k-points, another state, with opposed spins and no net moment, has a gap that is 0.23 eV wider.", "The band gap is direct, at Γ. Both edges of the gap belong to the majority spin. The valence bands are as high at a point near k = (0.2, 0, 0), to within 0.01 eV. Here k is in the reciprocal axes of the conventional cell.", "Without a U, the gap in r²SCAN of a compound with moments on an open d shell can be several times too narrow."]}, "run_times": {"relaxation_and_ground_state": ["The learned potential PET-OMat, first guess at the structure, which DFT may not use (20 atoms): 15 s on 4 vCPUs (AMD EPYC).", "r²SCAN single point, 2 runs (20 atoms): 12 s (72 k-points, light settings) and 17 s (24 k-points, spin-polarised) on 4 vCPUs (AMD EPYC).", "r²SCAN single point, 25 runs (spin-polarised): from 9 s (20 atoms, 64 k-points, light settings) to 45 s (40 atoms, 36 k-points, light settings) on 16 vCPUs (AMD EPYC), summing to 10 min.", "r²SCAN relaxation, 3 runs (spin-polarised): from 23 s (20 atoms, 72 k-points, 5 steps) to 2.0 min (40 atoms, 18 k-points, 5 steps) on 16 vCPUs, summing to 3.0 min.", "r²SCAN single point with band energies, 2 runs (20 atoms, 96 k-points, spin-polarised): 14 s (bands at 11 k-points) and 24 s (bands at 89 k-points) on 16 vCPUs (AMD EPYC).", "Together these used 3.7 vCPU-hours."]}}